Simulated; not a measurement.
{"formula": "BiFe2OsO8", "space_group": "Cmmm", "property": "magnetic ground state among collinear orders", "method": {"name": "r²SCAN+U (U = 2.5 eV on Fe)", "program": "dft", "known_error": "On oxides and halides with a U in our tests, it told rightly whether a magnet has a net moment or is an antiferromagnet in 158 of 184, missed measured ordered moments by 0.3 μB on average, and gave an order to 10 of 11 that really have none. Its competing phases and elements may have used any of our builds. Put on one zero, their energies agreed within 0.13 meV per atom in nine of ten, but about one magnetic run in fifty ended in another state."}, "notes": ["The moments are spins alone, and a site's is that within a sphere whose radius is about 0.4 of its atom's shortest bond. That holds only a third to three quarters of a 4d or 5d ion's spin.", "A label such as O2 counts that element's sites, in the structure's order.", "The values with spin–orbit coupling rest on a further run, with no atom moved and the spins started along c. All the others leave it out.", "The magnetic orders were compared without spin–orbit coupling, which is strong on Os, and can change which is lowest."], "caution": "Some of these results are doubtful; see the notes after them.", "structure": {"cell": {"a": 6.545, "b": 6.586, "c": 6.39}, "sites": [["Bi", "2a", 0, 0, 0], ["Fe", "4l", 0, 0.5, 0.2532], ["Os", "2d", 0, 0, 0.5], ["O", "4g", 0.3211, 0, 0], ["O", "4h", 0.2878, 0, 0.5], ["O", "8n", 0, 0.198, 0.2754]], "relaxed_in": "r²SCAN+U (U = 2.5 eV on Fe)", "starting_structure": "a calculated one from the Alexandria database"}, "values": {"magnetic_order": "antiferromagnetic", "kind_of_order_is_decided_in_this_method": true, "net_moment_μB_per_formula_unit": 0.0, "site_moments_μB": {"Fe": [3.94, -3.94], "Os": [0.46, -0.46], "O2": [0.1, -0.1], "O3": [0.03, -0.03]}, "with_spin_orbit": {"sizes_of_spin_moments_μB": {"Fe": 3.94, "Os": 0.42}}, "without_it_on_the_same_k_points": {"sizes_of_spin_moments_μB": {"Fe": 3.95, "Os": 0.46}}, "list_of_orders": [{"order": "the ground state's order (spins opposed in none of the Fe–Fe pairs at 3.17 Å, all at 3.22 Å and none at 4.65 Å)", "energy_meV_per_magnetic_atom": -48}, {"order": "spins opposed in none of the Fe–Fe pairs at 3.17 Å, all at 3.22 Å and all at 4.65 Å", "energy_meV_per_magnetic_atom": -8.6}, {"order": "parallel spins on Fe with Os opposed (0.4 μB on Os)", "energy_meV_per_magnetic_atom": 0}, {"order": "spins opposed in none of the Fe–Fe pairs at 3.17 Å, none at 3.22 Å and all at 4.65 Å", "energy_meV_per_magnetic_atom": 9.9}, {"order": "spins opposed in all of the Fe–Fe pairs at 3.17 Å, all at 3.22 Å and half at 4.65 Å", "energy_meV_per_magnetic_atom": 24}]}, "ground_state": {"method": "r²SCAN+U", "program": "dft", "energy_above_hull_meV_per_atom": 66}, "notes_on_the_results": {"notes": ["By their coarse meshes of k-points, the list's energies can be several meV off.", "Spins are parallel out to 3.15 Å, and opposed in all of the Fe–Fe pairs at 3.24 Å and in none at 4.64 Å. The spins form (001) layers 3.2 Å apart, two up and two down.", "This is the lowest state found from 16 collinear starts. The list's distances and energies, per Fe, are from rougher runs with fewer k-points, on the structure relaxed from parallel spins. With the two compared states relaxed and with the full k-points, this state lies 50 meV per Fe below the state whose large Fe spins are parallel. The list leaves out further states, from +26 up.", "The electrons with a U may settle in several states, and this is the lowest that a search found in this cell.", "The crystal comes out as a metal with its U, which suits insulators: a U favours moments, and an order of charges or orbitals that would open a gap can be missed."]}}